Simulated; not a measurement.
{"formula": "NiMnO(BO3)", "space_group": "Pc", "property": "refractive index and optical absorption", "method": {"name": "r²SCAN+U by independent particles, moved to HSE06's gap, without excitons, local fields, phonons or spin–orbit coupling", "program": "dft", "known_error": "We have no test on magnets, and in our tests on 54 other crystals with direct gaps over 1.2 eV, it missed the refractive index measured below the gap by 3% on average."}, "notes": ["The onsets share the error of HSE06's gap. In our tests on 44 magnetic insulators of 3d metals, HSE06 missed the measured gap, mostly an edge of absorption, by 0.7 eV on average, and was usually too wide.", "The remaining notes are on the crystal's structure and ground state.", "In our tests on oxides, the gap in r²SCAN with a U missed measured ones by 0.5 eV on average, and was about as often too wide as too narrow.", "r²SCAN+U can choose the wrong magnetic order, or give one to a crystal that really has none."], "caution": "Some of these results are doubtful; see the notes after them.", "structure": {"cell": {"a": 3.145, "b": 9.246, "c": 9.207, "beta": 92.96}, "sites": [["Ni", "2a", 0, 0.0518, 0], ["Ni", "2a", 0.0139, 0.3165, 0.5122], ["Mn", "2a", 0.5036, 0.4465, 0.784], ["Mn", "2a", 0.5066, 0.1802, 0.2734], ["B", "2a", 0.0348, 0.3711, 0.0535], ["B", "2a", 0.5128, 0.1297, 0.7361], ["O", "2a", 0.0646, 0.4981, 0.1332], ["O", "2a", 0.0682, 0.2403, 0.1222], ["O", "2a", 0.4836, 0.1233, 0.8806], ["O", "2a", 0.5033, 0.3702, 0.3727], ["O", "2a", 0.5252, 0.2634, 0.6637], ["O", "2a", 0.5284, 0.0031, 0.6536], ["O", "2a", 0.9716, 0.3806, 0.9065], ["O", "2a", 0.9755, 0.135, 0.3966]], "relaxed_in": "r²SCAN+U (U = 2.4 eV on Ni and 1.7 eV on Mn)", "starting_structure": "a guess, made by putting other elements into another crystal's structure, and relaxing or resizing it with learned potentials"}, "values": {"refractive_index_at_long_wavelengths": 2.06, "electronic_permittivity": 4.25, "refractive_index_at_589_nm": 2.22, "refractive_index_at_589_nm_by_polarisation": {"at 26° from a": 2.03, "at 29° from c": 2.27, "along b": 2.35}, "birefringence_at_long_wavelengths": 0.214, "birefringence_at_589_nm": 0.315, "abbe_number": null, "onset_of_direct_absorption_at_1_per_μm_eV": 2.35, "onset_above_band_gap_eV": 0.33, "onset_of_direct_absorption_at_10_per_μm_eV": 3.06, "direct_absorption_at_589_nm_per_μm": 0, "efficiency_of_an_ideal_solar_cell_0.5_μm_thick_by_direct_absorption_percent": 12.6}, "ground_state": {"method": "r²SCAN+U", "program": "dft", "energy_above_hull_meV_per_atom": 8, "magnetic_order": "antiferromagnetic"}, "notes_on_the_results": {"notes": ["Every transition is moved up by 1.34 eV, which makes the least direct gap 2.35 eV, as in HSE06. The band gap in HSE06 is 2.02 eV, and without phonons nothing is absorbed between the two.", "The transition across r²SCAN+U's least direct gap is weak: its Kane energy 2|p|²/m is 0.05 eV, as a mean over polarisations. That is summed over the 2 transitions within about 0.03 eV of the lowest. No transition at that point up to 3.0 eV higher has a mean Kane energy of 1 eV.", "Up to 9 eV, the mean ε₂, smoothed by 0.1 eV, has 5 peaks, of which the lowest in energy and the most prominent are 1.2 at 2.5 eV, 1.7 at 4.1 eV, 3.1 at 6.6 eV and 3.3 at 8.1 eV.", "The mean index rises by 0.0473 from 656 to 486 nm, for an Abbe number of 25.8, which doesn't count, since the crystal absorbs at or near those wavelengths.", "The mean indices, the absorption, its onsets and the efficiency are from n and k averaged over the three principal polarisations, whose permittivities are the eigenvalues of the complex tensor. The electronic permittivity is the mean of those eigenvalues in the static limit, and so needn't be the mean index squared.", "Sunlight (AM1.5G) offers 14.2 mA/cm² above the band gap of 2.02 eV, of which a film 500 nm thick on a mirror, with no reflection at its front, absorbs 8.0 by direct transitions. With only the radiative loss of a perfect absorber with that gap, a film's efficiency would be 12.6%. With so indirect a gap a real film also absorbs with a phonon's help, as silicon does, and could be far more efficient. That is as uncertain as the absorption near the edge.", "The shift exceeds the gap that it corrects, so the strength of the absorption near the edge is uncertain. Where that absorption is strong, the index is uncertain too, even at long wavelengths. In a magnet one shift for all transitions is crude, and those within an ion's own shell, which colour many such crystals, are missing."]}, "run_times": {"this_property": ["HSE06 single point with band energies (56 atoms, 24 k-points, bands at 6 k-points, spin-polarised): 3.4 min on 32 vCPUs (AMD EPYC).", "r²SCAN+U single point with independent-particle optics (56 atoms, 72 k-points, 452 bands, k·p interpolation between the k-points, spin-polarised): 9.3 min on 16 vCPUs (AMD EPYC).", "r²SCAN+U single point with independent-particle optics (56 atoms, 72 k-points, 1 k-point for the optics, 147 empty bands, spin-polarised): 11 min on 16 vCPUs (AMD EPYC).", "Together these used 7.4 vCPU-hours."]}}